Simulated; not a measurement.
{"formula": "SrS", "space_group": "Fm-3m", "property": "Seebeck coefficient against doping and temperature", "of": {"carriers": "electrons"}, "method": {"name": "Boltzmann equation at a constant relaxation time, on HSE06's bands with spin–orbit coupling, as our own script fitted them to its levels and r²SCAN's", "program": "The DFT code and BoltzTraP2 26.3.1"}, "notes": ["BoltzTraP2 interpolated the bands from 118 k-points that symmetry leaves distinct, and misses further points near the edges by about 1 meV.", "Each mass is that of one parabolic band with as many electrons and the same conductivity or Seebeck coefficient.", "While one sign of carrier conducts, the coefficient depends on how the relaxation time changes with energy, and not on its length. The second set of values has scattering in proportion to the density of states, which in doped crystals missed measurements by more, nearly always falling short, and sometimes had the wrong sign.", "The highest power factor is sought among the dopings of 10¹⁷ to 10²¹ per cm³ that give the coefficient the carriers' own sign, and leave the Fermi level within 0.5 eV of the gap.", "Doping only moves the Fermi level in the static crystal's bands, which is crude at 10²¹ per cm³. Phonon drag and polarons are left out, and whether the crystal can be so doped or so heated isn't calculated.", "The remaining notes are on the crystal's structure and ground state.", "The gap in r²SCAN+rVV10 is typically 20 to 30% too narrow, by our tests."], "caution": "Some of these results are doubtful; see the notes after them.", "values": {"net_doping_per_cm3": [1e+18, 1e+19, 1e+20, 1e+21], "seebeck_coefficient_microvolt_per_K": {"300 K": [-494, -298, -123, -31], "600 K": [-583, -386, -197, -60], "900 K": [-636, -438, -245, -88]}, "seebeck_coefficient_with_scattering_by_density_of_states_microvolt_per_K": {"300 K": [-446, -252, -90, -18], "600 K": [-536, -340, -156, -37], "900 K": [-589, -391, -201, -57]}, "conductivity_over_relaxation_time_1e18_per_ohm_m_s": {"300 K": [0.068, 0.68, 6.8, 63], "600 K": [0.067, 0.67, 6.7, 63], "900 K": [0.066, 0.66, 6.6, 62]}, "fermi_level_above_the_conduction_band_bottom_eV": {"300 K": [-0.08, -0.02, 0.07, 0.35], "600 K": [-0.22, -0.1, 0.04, 0.34], "900 K": [-0.38, -0.2, 0.0, 0.33]}, "conductivity_mass_in_electron_masses": {"300 K": [0.41, 0.41, 0.42, 0.45], "600 K": [0.42, 0.42, 0.42, 0.45], "900 K": [0.43, 0.43, 0.43, 0.45]}, "seebeck_mass_in_electron_masses": {"300 K": [1.0, 1.0, 1.0, 1.0], "600 K": [1.0, 1.0, 1.0, 1.0], "900 K": [1.0, 1.0, 1.0, 1.0]}, "highest_power_factor_over_relaxation_time_1e10_W_per_m_K2_s": {"300 K": 10, "600 K": 29, "900 K": 51}, "doping_at_that_power_factor_per_cm3": {"300 K": 9e+19, "600 K": 3e+20, "900 K": 4e+20}, "seebeck_coefficient_at_that_power_factor_microvolt_per_K": {"300 K": -130, "600 K": -131, "900 K": -134}, "gap_of_these_bands_eV": 3.4}, "structure": {"cell": {"a": 6.016}, "sites": [["Sr", "4a", 0, 0, 0], ["S", "4b", 0.5, 0.5, 0.5]], "relaxed_in": "r²SCAN+rVV10", "starting_structure": "a measured one from the Crystallography Open Database"}, "ground_state": {"method": "r²SCAN+rVV10", "program": "dft", "energy_above_hull_meV_per_atom": 0, "magnetic_order": "none"}, "notes_on_the_results": {"notes": ["The bands are r²SCAN's, corrected by a fit to HSE06's own levels at 58 k-points. Near the edges the fit misses a point that is left out of it by about 1 meV, on average.", "The bands have a gap of 3.40 eV, against a gap of 2.86 eV in r²SCAN with spin–orbit coupling.", "Within 0.3 eV of their bottom, the conduction bands have minima at X (3 valleys). Valleys with a barrier of under 15 meV between them count as one."], "on_the_method": {"known_error": "In our only tests with gaps over 1 eV in r²SCAN, on three oxides and TiCoSb, whose gaps reach 2.2 eV, it fell short of all 14 measured coefficients, typically by a third."}}, "run_times": {"this_property": ["r²SCAN single point, 2 runs (2 atoms): 4 s (9×9×9 k-mesh) and 6 s (6×6×6 k-mesh) on 4 vCPUs (AMD EPYC).", "r²SCAN single point with band energies, 2 runs (2 atoms, 6×6×6 k-mesh): 4 s (bands at 46 k-points) and 4 s (bands at 6 k-points) on 4 vCPUs (AMD EPYC).", "r²SCAN+SOC single point with band energies, 4 runs (2 atoms, 6×6×6 k-mesh): from 6 s (bands at 78 k-points) to 7 s (bands at 45 k-points) on 4 vCPUs (AMD EPYC), summing to 26 s.", "Gaussian-process model of a hybrid's correction to the bands, 3 runs: 1 to 2 s each on 4 vCPUs (AMD EPYC), summing to 4 s.", "HSE06+SOC single point with band energies, 2 runs (2 atoms, 5×5×5 k-mesh, light settings): 15 s (bands at 20 k-points) and 17 s (bands at 28 k-points) on 16 vCPUs (AMD EPYC).", "BoltzTraP2, band interpolation and Boltzmann transport (2 atoms, 4 bands, 118 irreducible k-points): 11 s on 4 vCPUs (AMD EPYC).", "BoltzTraP2, band interpolation and search for valleys (2 atoms, 4 bands, 118 irreducible k-points): 5 s on 4 vCPUs (AMD EPYC).", "Together these used 13 vCPU-minutes."]}}